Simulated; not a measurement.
{"fragment": "SiH2OC(CH3)(CHC(CH3)(O))", "formula": "SiC5H9O2", "face": "Ru(0001)", "about": "Part of a network of reactions for the thermal atomic layer deposition of Ru on itself. The slab was cut from the crystal at rev-vdW-DF2's lattice (a = 2.711, c = 4.276 Å), and is 6.4 Å thick, with its lowest 50% of atoms held. In rev-vdW-DF2's tests of this slab with Cl, CO and an adatom, a finer k-mesh than the energies' moved an energy of adsorption by up to 0.01 eV (0.5%), a wider cell (where the site was the same) by 0.01 eV (0.6%), and more held layers by 0.07 eV (3.3%), where the percentages are of those energies' mean size.", "method": "Plane-wave PAW DFT. rev-vdW-DF2 made the structures and vibrations, from starts that learned potentials proposed, and r²SCAN+rVV10, optB88-vdW and RPBE are single points on those structures. optB88-vdW is close kin to rev-vdW-DF2, so their agreement shows little, and RPBE has no dispersion, so it binds large fragments too weakly. A star marks what is adsorbed. Each fragment is alone in its cell on a clean face, where a film that grows is crowded and rough. Energies are electronic, with no zero-point energy unless they say so. The slab is Ru64, with its lowest 32 atoms held, in a cell of 1.02 nm² by 25 Å, with a dipole correction. Its k-mesh is 2×2 shifted for structures and 3×3 shifted for energies, which are extrapolated from a Gaussian smearing of 0.2 eV. Each energy had a search for lower electronic states. rev-vdW-DF2's also tested for a magnet, and the other methods have spin only where it found one. Free molecules and solids were relaxed in rev-vdW-DF2 too, in cells and meshes of their own, and each method has one cutoff for them and the slab. Atoms count as bonded within 1.22 times the sum of their covalent radii plus 0.1 Å, and hollows of different stacking aren't told apart. Wavenumbers are with the slab held still, so by the reduced mass the stretch of a bond to one of its atoms is too low, by up to about half where that atom is much the lighter.", "search": "The learned potential PET-MAD relaxed 112 starts, which were made by docking it at random sites. It then tried 96 changes to the lowest. Another learned potential relaxed 144 more starts. DFT relaxed 5 of the proposed structures.", "known_errors": ["Against 9 binding energies of H, O and small molecules on Ru, Rh and Ir, derived from measurements, the mean absolute error was 0.33 eV (29% of the mean size) in rev-vdW-DF2, 0.49 (43%) in r²SCAN+rVV10, 0.33 (29%) in optB88-vdW and 0.29 (25%) in RPBE. In rev-vdW-DF2, all of them were too strong. RPBE's error is mostly that of NH₃ and two alkanes, which it binds too weakly or not at all. In rev-vdW-DF2, 7 differences between them of over 0.2 eV (0.61 on average) were 25% off, and 100% had the right sign. So rev-vdW-DF2 missed our pass mark (0.2 eV and 25%, with differences under 50% off and 85% right in sign). Trends between faces are barely tested. No measured case had a halogen, a precursor or a large ligand, or was on Mo or a compound.", "A random 75 early fragments were searched again, about three times as hard and from another seed. In rev-vdW-DF2 that found a state over 0.1 eV lower (3% of a mean formation energy) in 6 of them, by at most 0.8 eV. The larger ones among them had had about 50 to 65 starts on PET-MAD, where later ones have 112."], "first_starts_that_became_something_else_on_PET-MAD": {"cyclo[C(CH3)(CHC(CH3)(O))OSiH2]*": 13, "SiHOC(CH3)(CHC(CH3)(O))* + H*": 9, "acac* + SiH2*": 4, "cyclo[C(CH3)CHC(CH3)OSiHO]* + H*": 3, "others": 6}, "formation_energy_eV": {"reaction": "5 CH4(g) + 2 H2O(g) + SiH4(g) → SiH2OC(CH3)(CHC(CH3)(O))* + 9.5 H2(g)", "rev-vdW-DF2": 1.44, "r²SCAN+rVV10": 1.55, "optB88-vdW": 1.52, "RPBE": 4.77, "range": "3.33 eV, 144% of their mean size (0.11 eV without RPBE)", "signs": "agree"}, "in_rev-vdW-DF2": {"bonded": "O to 1 Ru (×2); C to 1 Ru (×2); Si to 3 Ru; H to 1 Ru", "bonds_to_the_slab_Å": {"O6–Ru(s)": [2.05], "C7–Ru(s)": [2.21], "C9–Ru(s)": [2.22], "O14–Ru(s)": [2.2], "Si15–Ru(s)": [2.38, 2.4, 2.71], "H17–Ru(s)": [1.7]}, "own_bonds_Å": {"C1–C5": 1.5, "C5–O6": 1.32, "C5–C7": 1.42, "C7–C9": 1.5, "C9–C10": 1.52, "C9–O14": 1.48, "O14–Si15": 1.75, "Si15–H16": 1.5, "Si15–H17": 1.79}, "bader_charge_e": -0.53, "bader_charges_e": {"C1": -0.01, "C5": 0.63, "O6": -1.07, "C7": -0.12, "C9": 0.26, "C10": 0.02, "O14": -1.24, "Si15": 1.82}, "work_function_eV": {"clean": 5.3, "with_it": 4.5}, "d_band_centre_of_the_bonded_atoms_when_clean_eV": -1.46, "largest_move_of_a_slab_atom_Å": 0.1, "wavenumbers_cm-1": "96 109 124 139 192 203 237 253 265 289 291 313 324 342 419 452 481 513 541 553 588 646 697 768 808 826 878 914 964 975 1005 1036 1145 1152 1297 1334 1339 1358 1390 1421 1423 1438 1707 2090 2624 2895 2936 2995 3011 3031 3041", "poses_and_their_eV_above_it_on_the_structures_mesh": [["O to 1 Ru (×2); C to 1 Ru (×2); Si to 3 Ru; H to 1 Ru", 0.0], ["C to 1 Ru (×2); O to 2 Ru; C to 2 Ru; Si to 3 Ru; H to 1 Ru", 0.0], ["C to 1 Ru (×2); O to 1 Ru; C to 2 Ru; H to 1 Ru (×2); Si to 2 Ru", 0.01], ["O to 1 Ru; C to 1 Ru (×2); Si to 3 Ru; H to 1 Ru", 0.15], ["O to 1 Ru; C to 2 Ru; C to 1 Ru; Si to 3 Ru; H to 1 Ru", 0.35]], "structure_Å": "C1 0.00 0.00 2.78; H2 0.93 -0.01 2.14; H3 0.36 0.44 3.73; H4 -0.33 -1.03 2.95; C5 -1.08 0.89 2.23; O6 -0.75 2.15 2.05; C7 -2.43 0.44 2.17; H8 -2.64 -0.51 2.67; C9 -3.59 1.39 2.09; C10 -3.66 2.40 3.21; H11 -2.76 3.03 3.20; H12 -3.71 1.88 4.19; H13 -4.54 3.06 3.12; O14 -4.75 0.47 2.14; Si15 -6.42 0.95 1.91; H16 -6.92 1.13 3.32; H17 -6.14 2.71 1.70; Ru(s) -0.73 2.34 0.01; Ru(s) -2.07 -0.03 0.04; Ru(s) -3.47 2.29 0.07; Ru(s) -4.78 -0.04 -0.01; Ru(s) -7.51 -0.05 0.06; Ru(s) -6.17 2.41 0.03"}, "run_times": ["a search for a fragment's poses with the learned potential PET-MAD (81 atoms): 753 s on 16 vCPUs (AMD EPYC).", "relaxations with a learned potential, and not DFT (81 atoms): 23 s on one shared H100.", "rev-vdW-DF2 relaxation of a slab, 6 runs (64 to 81 atoms): 29 to 254 s each on 16 vCPUs (AMD EPYC).", "rev-vdW-DF2 single point on a slab, with a search for lower electronic states, 4 runs (64 to 81 atoms): 18 to 443 s each on 16 vCPUs (AMD EPYC).", "r²SCAN+rVV10 single point on a slab, with a search for lower electronic states, 2 runs (64 to 81 atoms): 115 to 214 s each on 16 vCPUs (AMD EPYC).", "optB88-vdW single point on a slab, with a search for lower electronic states, 2 runs (64 to 81 atoms): 35 to 79 s each on 16 vCPUs (AMD EPYC).", "RPBE single point on a slab, with a search for lower electronic states, 2 runs (64 to 81 atoms): 31 to 35 s each on 16 vCPUs (AMD EPYC).", "rev-vdW-DF2 force constants of an adsorbate by finite differences in the DFT code, 3 runs (81 atoms): 442 to 937 s each on 16 vCPUs (AMD EPYC)."]}